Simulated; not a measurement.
{"formula": "Pt2Si", "space_group": "I4/mmm", "property": "core-level binding energy in X-ray photoemission", "of": {"line": "Si 2p3/2"}, "method": {"name": "HSE06 without the valence electrons' spin–orbit coupling, with a core electron lifted to the Fermi level on one atom in a supercell of 24 atoms, and the valence electrons relaxed (ΔSCF)", "program": "dft", "known_error": "In our tests without moments, this calculation in HSE06 missed 25 measured lines of B to Ti by 0.45 eV on average, mostly on the low side."}, "notes": ["The energies are the calculation's own, with no measured line to set their scale. In the supercell, the DFT code's search for a lower state of the electrons was off. Satellites, vibrations and surfaces are left out."], "structure": {"cell": {"a": 3.945, "c": 5.952}, "sites": [["Pt", "4d", 0, 0.5, 0.25], ["Si", "2a", 0, 0, 0]], "relaxed_in": "r²SCAN", "starting_structure": "a measured one from the Crystallography Open Database"}, "values": {"binding_energy_from_the_fermi_level_eV": 100.36, "counted_from": "the Fermi level"}, "ground_state": {"method": "r²SCAN", "program": "dft", "energy_above_hull_meV_per_atom": 0, "magnetic_order": "none"}, "notes_on_the_results": {"notes": ["The same calculation in plain r²SCAN gives 102.00 eV. Part of that difference is the core's own, and alike in all of the element's crystals.", "The energies include −0.06 eV, by which a finer search of the k-points moves their zero in the ground state's own functional."]}, "run_times": {"this_property": ["HSE06 single point (3 atoms, 600 k-points): 23 s on 16 vCPUs (AMD EPYC).", "HSE06 ΔSCF core-level binding energy from a ground state and a spin-polarised core-hole run (24 atoms, 75 k-points): 7.0 min on 16 vCPUs (AMD EPYC).", "r²SCAN single point (3 atoms, 600 k-points): 6 s on 4 vCPUs (AMD EPYC).", "r²SCAN ΔSCF core-level binding energy from a ground state and a spin-polarised core-hole run (24 atoms, 75 k-points): 18 s on 16 vCPUs (AMD EPYC).", "Together these used 2.1 vCPU-hours."]}}